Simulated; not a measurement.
{"formula": "CsUTiSe5", "space_group": "Pmma", "property": "electric field gradients and quadrupole couplings", "method": {"name": "r²SCAN+rVV10", "program": "dft", "known_error": "In our tests on 74 crystals, none a known magnet or with a U, 83 quadrupole couplings lay typically 10% from the measured ones, but small ones can be far off, and in four salts with nearly degenerate d orbitals Fe's Mössbauer splittings were mostly 1.6 to 3 times too large."}, "notes": ["The gradients are for atoms at rest. Vzz is the tensor's principal value of largest size. A coupling is the size of eQVzz/h, for the isotope's tabulated quadrupole moment Q (Stone, IAEA, INDC(NDS)-0833, 2021). A site's number counts its element's sites in the structure's order.", "Spin–orbit coupling is left out, which can move the gradients at and beside U. In our tests it moved some heavy elements' by next to nothing, and Bi's in Bi₂Se₃ by over half.", "The gradients are those of the magnetic state, whose order, uneven filling of the orbitals or slight distortion can give a site a gradient or an asymmetry that the structure's symmetry forbids. Where it makes a site's atoms differ, the largest is given. An NQR line leaves out the hyperfine field of that order, which would split it.", "The remaining notes are on the crystal's structure and ground state.", "A partly filled 5f shell has several states in r²SCAN, and a calculation can end in one that is up to 0.1 eV per atom above the lowest, with another gap and another ranking of the magnetic orders.", "The ground state's moments on uranium are the spins alone, without the orbital moments that spin–orbit coupling brings. The real moments on uranium, and their order, may be quite different, or they may vanish.", "r²SCAN puts the filled 5f levels of uranium too high and the empty ones too low, which can close a gap, and then makes its magnetic order unreliable.", "r²SCAN+rVV10 can give a metal moments that are too large, or that the real one lacks, and can choose the wrong order."], "caution": "Some of these results are doubtful; see the notes after them.", "values": {"sites": {"Cs": {"Vzz_1e21_V_per_m2": 2.05, "asymmetry": 0.33, "isotope": "133Cs", "quadrupole_coupling_size_MHz": 0.17, "highest_NQR_line_MHz": 0.036}, "U": {"Vzz_1e21_V_per_m2": null}, "Ti": {"Vzz_1e21_V_per_m2": -3.26, "asymmetry": 0.07, "Vzz_axis": "towards a neighbouring Ti", "isotope": "49Ti", "quadrupole_coupling_size_MHz": 19.5, "highest_NQR_line_MHz": 4.18}, "Se1": {"Vzz_1e21_V_per_m2": -12.2, "asymmetry": 0.45}, "Se2": {"Vzz_1e21_V_per_m2": 40.8, "asymmetry": 0.12}, "Se3": {"Vzz_1e21_V_per_m2": -4.53, "asymmetry": 0.68}}}, "structure": {"cell": {"a": 5.726, "b": 7.821, "c": 9.791}, "sites": [["Cs", "2e", 0.25, 0, 0.2143], ["U", "2f", 0.25, 0.5, 0.6635], ["Ti", "2b", 0, 0.5, 0], ["Se", "2f", 0.25, 0.5, 0.2168], ["Se", "4h", 0, 0.254, 0.5], ["Se", "4k", 0.25, 0.2659, 0.889]], "relaxed_in": "r²SCAN+rVV10", "starting_structure": "a calculated one, made by putting other elements into a structure from the Materials Project or the Crystallography Open Database and relaxing it with the learned potential PET-OMat"}, "ground_state": {"method": "r²SCAN+rVV10", "program": "dft", "energy_above_hull_meV_per_atom": 1, "magnetic_order": "ferromagnetic", "kind_of_order_is_decided_in_this_method": false}, "notes_on_the_results": {"notes": ["In 10²¹ V/m², Vzz comes out as +15.2 (asymmetry 0.47) at U. That isn't given as a value, since the f shell may be partly filled, and this calculation can't be relied on for which of its orbitals are filled.", "Among the atoms of Ti, Vzz lies along 2 different directions.", "At Cs, Se1, Se2 and Se3, a coarser mesh of k-points may change the gradient by up to a quarter, or by 0.04 × 10²¹ V/m² where it is small.", "The remaining notes are on the crystal's structure and ground state.", "The magnetic order is undecided, since the lowest states are too close to rank with confidence."]}, "run_times": {"this_property": ["r²SCAN+rVV10 single point with electric field gradients, 2 runs (16 atoms, spin-polarised): 2.0 min (200 k-points) and 4.2 min (450 k-points) on 16 vCPUs (Intel Xeon)."]}}